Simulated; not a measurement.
{"formula": "Ca2Au2Sb", "space_group": "Immm", "property": "plasma frequency and Fermi velocity", "method": {"name": "r²SCAN+rVV10", "program": "The DFT code and BoltzTraP2 26.3.1", "known_error": "In our tests on 28 metals, its plasma frequencies missed the measured ones by 13% in the median and were mostly too high, most of all in the magnets Fe and FeSn, at 1.7 and 2.6 times the measured."}, "notes": ["BoltzTraP2 interpolated the bands from 749 irreducible k-points. The sums over the Fermi surface are at 300 K, without spin–orbit coupling. The plasma frequency is Drude's, unscreened. All electrons are taken to have one mean free path λ, which isn't calculated. Correlations that make electrons heavier are left out."], "structure": {"cell": {"a": 4.387, "b": 6.654, "c": 8.323}, "sites": [["Ca", "4i", 0, 0, 0.2896], ["Au", "4g", 0, 0.2948, 0], ["Sb", "2b", 0, 0.5, 0.5]], "relaxed_in": "r²SCAN+rVV10", "starting_structure": "a calculated one from the Alexandria database"}, "values": {"plasma_frequency_eV": 4.65, "rms_fermi_velocity_1e5_m_per_s": 7.05, "resistivity_times_mean_free_path_1e-16_ohm_m2": 18.0, "lowest_plasma_frequency_eV": 3.29, "highest_plasma_frequency_eV": 5.81, "resistivity_times_mean_free_path_along_best_axis_1e-16_ohm_m2": 13.0, "resistivity_times_mean_free_path_along_worst_axis_1e-16_ohm_m2": 26.3}, "ground_state": {"method": "r²SCAN+rVV10", "program": "dft", "energy_above_hull_meV_per_atom": 87, "magnetic_order": "none"}, "notes_on_the_results": {"notes": ["The plasma frequency is 5.81 eV along b, 4.51 along a and 3.29 along c, with a root mean square of 4.65. On their own k-mesh, these sums have 0.40 states per eV and atom at the Fermi level.", "The resistivity times λ is 13.0 × 10⁻¹⁶ Ω m² along b, 19.3 along a and 26.3 along c, with a harmonic mean of 18.0."]}, "run_times": {"this_property": ["r²SCAN+rVV10 single point with band energies (5 atoms, 360 k-points, bands at 112 k-points): 32 s on 4 vCPUs (Intel Xeon).", "r²SCAN+rVV10 single point with band energies, 4 runs (5 atoms, 360 k-points): from 8 s (bands at 320 k-points) to 10 s (bands at 283 k-points) on 16 vCPUs (Intel Xeon), summing to 36 s.", "BoltzTraP2, band interpolation and Boltzmann transport, 3 runs (5 atoms, 2 bands): from 9 s (112 irreducible k-points) to 10 s (749 irreducible k-points) on 4 vCPUs (AMD EPYC), summing to 28 s.", "Together these used 14 vCPU-minutes."]}}